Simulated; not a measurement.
{"material": "ScCo on 4H-SiC(0001)", "family": "contacts to silicon carbide", "design": {"semiconductor": "4H-SiC", "face": "(0001)", "contact": "ScCo"}, "name": "ScCo on 4H-SiC(0001)", "semiconductor": "4H-SiC", "semiconductor_face": "(0001)", "contact": "ScCo", "contact_structure": "relaxed from COD 1523971", "contact_space_group": "Pm-3m", "spin": "none, so any magnetic order is left out", "terminating_element": null, "segregated_element": null, "method": "Periodic cells of alternating semiconductor and contact, each with two interfaces and its own orientation of the contact, which takes the strain. The learned potential PET-MAD chose each cell's endings and arrangement. Our DFT code then relaxed all but the semiconductor's middle in r²SCAN (PAW, 480 eV). A barrier joins r²SCAN's Fermi level to the bulk's HSE06 band edges through the electrostatic potential in that middle, with spin–orbit coupling in the valence edge. It is the named face's, and the interface energy is the mean of that face's and the opposite one's. The interface energy is against the bulk semiconductor and the strained contact, whose strain energy is the learned potential's, at the chemical potentials given, which are in the middle of any range that is left free, and against the pure element for any added atoms. That with no reservoir has each cell at the potentials that favour it least, of those that the two crystals allow. A relaxation has settled once its forces are under 0.12 eV/Å and the next step promises under 0.03 eV, or once they are under 0.35 eV/Å and two steps have gained under 0.03 eV.", "check_against_measurements": {"summary": "This method failed its comparison with measurements on such contacts. Against 8 published barriers of cleanly laid or reacted contacts on bare 6H-SiC, it was 0.39 eV off (root mean square), and 0.18 eV too high on average. Seven more, on oxygen-covered 3C-SiC, were 0.71 eV too low. Over all 15, the difference between two contacts was 0.51 eV off, which is worse than the 0.41 eV of predicting none, and had the right sign in only 12 of 23 pairs that differ by 0.2 eV or more. Most compounds, and interface energies, are unchecked. The calculated gaps are 0.11 to 0.14 eV under the measured ones in Hara's thesis (Kyoto University). So these values are this method's, and aren't known to be a real contact's.", "properties": {}}, "notes": ["on this polar face the barrier is rough, as the potential's slope in the semiconductor's middle is followed in a straight line to the face", "every interface is clean and at 0 K; the search lets the outer 3 to 4 Å of each crystal mix, which for a reactive metal can take up most or all of the contact, as that may be only 11 Å thick", "the search is short and can miss the lowest arrangement, and the barriers have no image lowering or band bending", "the k-mesh is shifted to leave out the zone's centre, so states at a band's very edge aren't sampled; a negative barrier means that the Fermi level lies in the band, and its size is rough", "VASP supplied the band edges' small steps from the k-mesh to the true extrema, and the spin–orbit shift", "the search could add or remove outer atoms, so the element that meets the contact needn't be the one that usually ends this face"], "caution": "Some of these results are doubtful; see the notes after them.", "electron_barrier_eV": 1.0, "hole_barrier_eV": 2.14, "hse06_band_gap_eV": 3.14, "interface_energy_J_per_m2": 1.54, "interface_energy_with_no_reservoir_J_per_m2": 1.85, "values_are": "means over the cells", "cells_without_a_result": 0, "barrier_standard_error_eV": 0.19, "barrier_standard_error_is": "from the 0.27 eV by which such a contact's cells usually scatter", "chemical_potentials_against_the_elements_eV": {"Si": -0.36, "C": -0.36, "Sc": -0.32, "Co": -0.32}, "cells": [{"contact_face": "(111)", "contact_strains_percent": [4.0, 4.0], "area_angstrom2": 73.7, "formula": "C72Co27Sc28Si79", "electron_barrier_eV": 1.06, "hole_barrier_eV": 2.08, "interface_energy_J_per_m2": 1.68, "rough_electron_barrier_at_the_opposite_face_eV": 2.11, "k_mesh": [4, 4, 1], "largest_force_eV_per_angstrom": 0.048, "relaxation_settled": true, "thickest_mixed_layer_angstrom": 2.0, "contact_atoms": 55, "contact_atoms_over_3.6_angstrom_from_the_semiconductors": 26, "structure_from_the_learned_potential": {"lattice_angstrom": [[9.227, 0.0, 0.0], [-4.614, 7.991, 0.0], [-0.538, -2.247, 33.751]], "species": ["Co", "Co", "Co", "Co", "Sc", "Sc", "Sc", "Sc", "Co", "Co", "Si", "Co", "Co", "Si", "Sc", "Sc", "Si", "Si", "Si", "Si", "Sc", "Sc", "C", "C", "C", "C", "C", "C", "C", "C", "C", "Si", "Si", "Si", "Si", "Si", "Si", "Si", "Si", "Si", "C", "C", "C", "C", "C", "C", "C", "C", "C", "Si", "Si", "Si", "Si", "Si", "Si", "Si", "Si", "Si", "C", "C", "C", "C", "C", "C", "C", "C", "C", "Si", "Si", "Si", "Si", "Si", "Si", "Si", "Si", "Si", "C", "C", "C", "C", "C", "C", "C", "C", "C", "Si", "Si", "Si", "Si", "Si", "Si", "Si", "Si", "Si", "C", "C", "C", "C", "C", "C", "C", "C", "C", "Si", "Si", "Si", "Si", "Si", "Si", "Si", "Si", "Si", "C", "C", "C", "C", "C", "C", "C", "C", "C", "Si", "Si", "Si", "Si", "Si", "Si", "Si", "Si", "Si", "C", "C", "C", "C", "C", "C", "C", "C", "C", "Si", "Si", "Si", "Si", "Si", "Si", "Si", "Si", "Si", "C", "C", "C", "C", "C", "C", "C", "C", "C", "Si", "Si", "Si", "Si", "Si", "Si", "Si", "Si", "Si", "Co", "Co", "Co", "Sc", "Sc", "Sc", "Sc", "Co", "Si", "Co", "Co", "Co", "Sc", "Sc", "Sc", "Sc", "Co", "Co", "Co", "Co", "Sc", "Sc", "Sc", "Sc", "Co", "Co", "Co", "Co", "Sc", "Sc", "Sc", "Sc", "Co", "Co", "Co", "Co", "Sc", "Sc", "Sc", "Sc"], "cartesian_positions_angstrom": [[0.994, 0.272, -13.399], [5.923, 0.234, -13.268], [-1.012, 4.214, -13.157], [3.621, 4.237, -13.137], [-0.834, 6.758, -12.485], [5.93, 2.894, -12.424], [3.603, 6.878, -12.421], [1.232, 3.048, -12.278], [-3.232, 6.038, -11.476], [1.288, 5.671, -11.46], [1.874, 0.392, -11.453], [7.936, 1.458, -11.309], [4.122, 1.345, -11.225], [1.405, 7.908, -11.06], [-1.452, 4.309, -10.368], [4.297, 4.343, -10.289], [6.084, 1.954, -9.847], [0.158, 2.161, -9.762], [1.44, 4.314, -9.714], [2.721, 2.12, -9.737], [-1.215, 7.396, -9.492], [4.585, 7.512, -9.488], [-1.53, 4.452, -7.94], [6.142, 1.782, -7.93], [4.593, 4.433, -7.93], [0.007, 1.754, -7.898], [-3.058, 7.106, -7.855], [3.131, 7.091, -7.853], [3.034, 1.759, -7.884], [1.526, 4.446, -7.839], [-0.008, 7.103, -7.766], [6.148, 3.587, -7.341], [1.561, 6.258, -7.299], [7.665, 0.865, -7.286], [-0.039, 3.574, -7.259], [4.625, 0.886, -7.256], [3.093, 3.572, -7.254], [1.533, 0.863, -7.201], [-1.544, 6.16, -7.18], [4.626, 6.151, -7.202], [1.548, 6.211, -5.356], [4.61, 0.906, -5.353], [3.075, 3.548, -5.353], [4.624, 6.206, -5.317], [7.686, 0.896, -5.371], [6.152, 3.552, -5.387], [-1.542, 6.206, -5.304], [1.534, 0.889, -5.324], [-0.004, 3.548, -5.356], [3.074, 7.102, -4.738], [6.152, 1.789, -4.74], [4.621, 4.427, -4.73], [-3.075, 7.099, -4.712], [-0.01, 1.78, -4.727], [-1.546, 4.425, -4.727], [0.011, 7.103, -4.74], [3.077, 1.782, -4.722], [1.537, 4.443, -4.735], [3.076, 7.103, -2.836], [6.152, 1.776, -2.836], [4.614, 4.44, -2.836], [-3.076, 7.103, -2.836], [0.0, 1.776, -2.836], [-1.538, 4.44, -2.836], [0.0, 7.103, -2.836], [3.076, 1.776, -2.836], [1.538, 4.44, -2.836], [0.0, 0.0, -2.205], [7.69, 2.664, -2.205], [6.152, 5.327, -2.205], [-1.538, 7.991, -2.205], [1.538, 2.664, -2.205], [0.0, 5.327, -2.205], [1.538, 7.991, -2.205], [4.614, 2.664, -2.205], [3.076, 5.327, -2.205], [0.0, 0.0, -0.312], [7.69, 2.664, -0.312], [6.152, 5.327, -0.312], [-1.538, 7.991, -0.312], [1.538, 2.664, -0.312], [0.0, 5.327, -0.312], [1.538, 7.991, -0.312], [4.614, 2.664, -0.312], [3.076, 5.327, -0.312], [3.076, 7.103, 0.312], [6.152, 1.776, 0.312], [4.614, 4.44, 0.312], [-3.076, 7.103, 0.312], [0.0, 1.776, 0.312], [-1.538, 4.44, 0.312], [0.0, 7.103, 0.312], [3.076, 1.776, 0.312], [1.538, 4.44, 0.312], [3.076, 7.103, 2.199], [6.152, 1.776, 2.199], [4.614, 4.44, 2.199], [-3.076, 7.103, 2.199], [0.0, 1.776, 2.199], [-1.538, 4.44, 2.199], [0.0, 7.103, 2.199], [3.076, 1.776, 2.199], [1.538, 4.44, 2.199], [1.538, 6.215, 2.83], [4.614, 0.888, 2.83], [3.076, 3.552, 2.83], [4.614, 6.215, 2.83], [7.69, 0.888, 2.83], [6.152, 3.552, 2.83], [-1.538, 6.215, 2.83], [1.538, 0.888, 2.83], [0.0, 3.552, 2.83], [1.538, 6.216, 4.722], [4.618, 0.885, 4.735], [3.076, 3.557, 4.734], [4.615, 6.213, 4.723], [7.687, 0.891, 4.725], [6.157, 3.558, 4.739], [-1.536, 6.212, 4.732], [1.535, 0.887, 4.73], [-0.002, 3.557, 4.734], [3.076, 7.102, 5.329], [6.155, 1.782, 5.352], [4.617, 4.443, 5.356], [-3.077, 7.096, 5.342], [-0.006, 1.78, 5.342], [-1.533, 4.446, 5.372], [0.003, 7.092, 5.351], [3.078, 1.778, 5.336], [1.533, 4.448, 5.353], [3.077, 7.102, 7.209], [3.076, 1.778, 7.226], [-0.01, 1.783, 7.235], [-3.08, 7.088, 7.236], [1.53, 4.454, 7.25], [6.155, 1.786, 7.258], [0.008, 7.08, 7.253], [4.616, 4.445, 7.261], [-1.53, 4.452, 7.29], [-1.537, 7.982, 7.812], [1.551, 7.983, 7.837], [4.605, 7.987, 7.83], [1.533, 2.679, 7.832], [4.604, 2.672, 7.864], [3.068, 5.34, 7.872], [-1.533, 2.684, 7.889], [-3.074, 5.319, 7.919], [0.01, 5.31, 7.961], [1.556, 7.981, 9.692], [4.601, 7.981, 9.685], [-1.542, 7.963, 9.678], [3.063, 5.342, 9.747], [1.53, 2.684, 9.71], [4.58, 2.666, 9.792], [-1.526, 2.704, 9.831], [6.154, 5.303, 9.87], [0.027, 5.288, 9.95], [6.166, 1.759, 10.275], [2.996, 1.737, 10.275], [0.035, 1.768, 10.281], [0.006, 7.129, 10.316], [-3.073, 7.113, 10.312], [4.541, 4.469, 10.444], [3.078, 7.076, 10.459], [1.664, 4.373, 10.583], [-1.552, 4.439, 10.681], [0.079, 0.092, 11.751], [6.079, 0.094, 11.772], [3.084, 0.083, 11.833], [4.522, 2.472, 12.298], [0.333, 5.786, 12.656], [7.697, 1.982, 12.691], [5.624, 5.78, 12.714], [2.455, 4.019, 12.842], [2.026, 1.815, 12.854], [-1.694, 4.403, 13.396], [5.35, 0.68, 13.82], [0.657, 0.474, 13.873], [2.941, 7.205, 14.201], [-1.567, 7.477, 14.487], [0.596, 3.303, 14.519], [5.5, 3.29, 14.769], [7.647, 1.871, 15.338], [5.371, 6.005, 15.279], [3.022, 2.031, 15.161], [0.674, 5.94, 15.253], [2.988, 4.623, 16.051], [5.397, 0.57, 16.253], [-1.544, 4.762, 16.188], [0.668, 0.624, 16.293], [5.33, 3.316, 17.144], [3.022, 7.247, 16.94], [0.751, 3.31, 17.045], [-1.569, 7.32, 17.118], [0.734, 5.952, 17.887], [3.078, 1.949, 17.914], [5.305, 5.942, 17.841], [7.645, 2.046, 17.943], [3.038, 4.653, 18.724], [5.314, 0.634, 18.822], [-1.546, 4.659, 18.757], [0.723, 0.636, 18.885], [-1.673, 7.273, 19.746], [0.83, 3.265, 19.582], [3.017, 7.353, 19.569], [5.347, 3.323, 19.683]]}, "structure_relaxed_in_r2scan": {"lattice_angstrom": [[9.227, 0.0, 0.0], [-4.614, 7.991, 0.0], [-0.596, -2.304, 33.703]], "species": ["Co", "Co", "Co", "Co", "Sc", "Sc", "Sc", "Sc", "Co", "Co", "Si", "Co", "Co", "Si", "Sc", "Sc", "Si", "Si", "Si", "Si", "Sc", "Sc", "C", "C", "C", "C", "C", "C", "C", "C", "C", "Si", "Si", "Si", "Si", "Si", "Si", "Si", "Si", "Si", "C", "C", "C", "C", "C", "C", "C", "C", "C", "Si", "Si", "Si", "Si", "Si", "Si", "Si", "Si", "Si", "C", "C", "C", "C", "C", "C", "C", "C", "C", "Si", "Si", "Si", "Si", "Si", "Si", "Si", "Si", "Si", "C", "C", "C", "C", "C", "C", "C", "C", "C", "Si", "Si", "Si", "Si", "Si", "Si", "Si", "Si", "Si", "C", "C", "C", "C", "C", "C", "C", "C", "C", "Si", "Si", "Si", "Si", "Si", "Si", "Si", "Si", "Si", "C", "C", "C", "C", "C", "C", "C", "C", "C", "Si", "Si", "Si", "Si", "Si", "Si", "Si", "Si", "Si", "C", "C", "C", "C", "C", "C", "C", "C", "C", "Si", "Si", "Si", "Si", "Si", "Si", "Si", "Si", "Si", "C", "C", "C", "C", "C", "C", "C", "C", "C", "Si", "Si", "Si", "Si", "Si", "Si", "Si", "Si", "Si", "Co", "Co", "Co", "Sc", "Sc", "Sc", "Sc", "Co", "Si", "Co", "Co", "Co", "Sc", "Sc", "Sc", "Sc", "Co", "Co", "Co", "Co", "Sc", "Sc", "Sc", "Sc", "Co", "Co", "Co", "Co", "Sc", "Sc", "Sc", "Sc", "Co", "Co", "Co", "Co", "Sc", "Sc", "Sc", "Sc"], "cartesian_positions_angstrom": [[1.04, 0.313, -13.4], [5.967, 0.25, -13.263], [-0.963, 4.246, -13.164], [3.634, 4.291, -13.145], [-0.764, 6.759, -12.417], [5.944, 2.914, -12.413], [3.648, 6.926, -12.4], [1.252, 3.065, -12.238], [-3.207, 6.067, -11.483], [1.413, 5.7, -11.492], [1.921, 0.4, -11.461], [7.928, 1.451, -11.314], [4.152, 1.338, -11.221], [1.44, 7.928, -11.044], [-1.493, 4.319, -10.327], [4.324, 4.358, -10.275], [6.077, 1.98, -9.848], [0.154, 2.171, -9.77], [1.445, 4.358, -9.72], [2.744, 2.14, -9.743], [-1.283, 7.436, -9.427], [4.546, 7.513, -9.465], [-1.534, 4.446, -7.928], [6.138, 1.785, -7.937], [4.592, 4.434, -7.922], [0.01, 1.752, -7.908], [-3.063, 7.099, -7.861], [3.117, 7.089, -7.849], [3.03, 1.75, -7.894], [1.525, 4.436, -7.845], [-0.008, 7.094, -7.773], [6.143, 3.584, -7.33], [1.556, 6.245, -7.291], [7.657, 0.866, -7.286], [-0.041, 3.575, -7.255], [4.631, 0.88, -7.258], [3.095, 3.572, -7.255], [1.529, 0.859, -7.202], [-1.542, 6.147, -7.173], [4.619, 6.146, -7.201], [1.546, 6.209, -5.359], [4.608, 0.904, -5.354], [3.073, 3.546, -5.353], [4.622, 6.206, -5.318], [7.686, 0.897, -5.368], [6.15, 3.551, -5.379], [-1.544, 6.205, -5.303], [1.532, 0.888, -5.325], [-0.004, 3.545, -5.354], [3.072, 7.1, -4.739], [6.15, 1.789, -4.74], [4.62, 4.427, -4.73], [-3.078, 7.096, -4.713], [-0.01, 1.779, -4.726], [-1.548, 4.425, -4.725], [0.01, 7.101, -4.74], [3.074, 1.782, -4.723], [1.537, 4.442, -4.735], [3.076, 7.103, -2.836], [6.152, 1.776, -2.836], [4.614, 4.44, -2.836], [-3.076, 7.103, -2.836], [0.0, 1.776, -2.836], [-1.538, 4.44, -2.836], [0.0, 7.103, -2.836], [3.076, 1.776, -2.836], [1.538, 4.44, -2.836], [0.0, 0.0, -2.205], [7.69, 2.664, -2.205], [6.152, 5.327, -2.205], [-1.538, 7.991, -2.205], [1.538, 2.664, -2.205], [0.0, 5.327, -2.205], [1.538, 7.991, -2.205], [4.614, 2.664, -2.205], [3.076, 5.327, -2.205], [0.0, 0.0, -0.312], [7.69, 2.664, -0.312], [6.152, 5.327, -0.312], [-1.538, 7.991, -0.312], [1.538, 2.664, -0.312], [0.0, 5.327, -0.312], [1.538, 7.991, -0.312], [4.614, 2.664, -0.312], [3.076, 5.327, -0.312], [3.076, 7.103, 0.312], [6.152, 1.776, 0.312], [4.614, 4.44, 0.312], [-3.076, 7.103, 0.312], [0.0, 1.776, 0.312], [-1.538, 4.44, 0.312], [0.0, 7.103, 0.312], [3.076, 1.776, 0.312], [1.538, 4.44, 0.312], [3.076, 7.103, 2.199], [6.152, 1.776, 2.199], [4.614, 4.44, 2.199], [-3.076, 7.103, 2.199], [0.0, 1.776, 2.199], [-1.538, 4.44, 2.199], [0.0, 7.103, 2.199], [3.076, 1.776, 2.199], [1.538, 4.44, 2.199], [1.538, 6.215, 2.83], [4.614, 0.888, 2.83], [3.076, 3.552, 2.83], [4.614, 6.215, 2.83], [7.69, 0.888, 2.83], [6.152, 3.552, 2.83], [-1.538, 6.215, 2.83], [1.538, 0.888, 2.83], [0.0, 3.552, 2.83], [1.541, 6.215, 4.722], [4.619, 0.886, 4.735], [3.078, 3.558, 4.734], [4.617, 6.214, 4.723], [7.69, 0.891, 4.725], [6.159, 3.558, 4.738], [-1.534, 6.214, 4.73], [1.538, 0.888, 4.728], [0.001, 3.558, 4.733], [3.079, 7.103, 5.334], [6.157, 1.783, 5.352], [4.619, 4.444, 5.358], [-3.075, 7.098, 5.34], [-0.002, 1.781, 5.343], [-1.53, 4.446, 5.37], [0.007, 7.093, 5.35], [3.079, 1.78, 5.339], [1.536, 4.448, 5.356], [3.082, 7.103, 7.213], [3.079, 1.78, 7.227], [-0.003, 1.784, 7.234], [-3.075, 7.094, 7.23], [1.539, 4.452, 7.254], [6.159, 1.787, 7.255], [0.014, 7.086, 7.249], [4.623, 4.448, 7.26], [-1.524, 4.452, 7.289], [-1.532, 7.984, 7.812], [1.557, 7.987, 7.842], [4.61, 7.99, 7.835], [1.537, 2.678, 7.848], [4.609, 2.673, 7.87], [3.076, 5.34, 7.881], [-1.528, 2.681, 7.894], [-3.066, 5.328, 7.912], [0.018, 5.315, 7.958], [1.566, 7.994, 9.698], [4.609, 7.991, 9.69], [-1.528, 7.972, 9.675], [3.076, 5.347, 9.76], [1.537, 2.683, 9.733], [4.592, 2.677, 9.788], [-1.522, 2.706, 9.831], [6.171, 5.327, 9.847], [0.041, 5.298, 9.943], [6.164, 1.77, 10.308], [3.016, 1.739, 10.28], [0.033, 1.771, 10.302], [0.018, 7.138, 10.322], [-3.059, 7.135, 10.323], [4.573, 4.48, 10.432], [3.085, 7.087, 10.463], [1.678, 4.38, 10.599], [-1.543, 4.453, 10.633], [0.085, 0.092, 11.776], [6.09, 0.064, 11.793], [3.126, 0.102, 11.826], [4.491, 2.545, 12.297], [0.307, 5.756, 12.618], [7.646, 2.071, 12.667], [5.651, 5.71, 12.651], [2.401, 3.987, 12.941], [2.086, 1.769, 12.943], [-1.688, 4.451, 13.535], [5.296, 0.717, 13.807], [0.582, 0.48, 13.847], [2.886, 7.228, 14.158], [-1.598, 7.407, 14.453], [0.569, 3.286, 14.522], [5.474, 3.287, 14.782], [7.626, 1.853, 15.331], [5.363, 6.019, 15.263], [3.004, 1.983, 15.185], [0.649, 5.929, 15.242], [2.97, 4.626, 15.992], [5.346, 0.547, 16.231], [-1.561, 4.726, 16.209], [0.658, 0.606, 16.279], [5.318, 3.283, 17.137], [2.993, 7.245, 16.928], [0.726, 3.284, 17.028], [-1.602, 7.304, 17.098], [0.722, 5.934, 17.872], [3.043, 1.936, 17.899], [5.278, 5.932, 17.816], [7.629, 1.992, 17.921], [3.02, 4.637, 18.678], [5.292, 0.609, 18.79], [-1.556, 4.627, 18.752], [0.7, 0.606, 18.856], [-1.698, 7.238, 19.737], [0.804, 3.241, 19.556], [2.995, 7.329, 19.568], [5.34, 3.312, 19.664]]}}, {"contact_face": "(111)", "contact_strains_percent": [5.9, 5.9], "area_angstrom2": 57.4, "formula": "C63Co21Sc24Si67", "electron_barrier_eV": 0.94, "hole_barrier_eV": 2.2, "interface_energy_J_per_m2": 1.39, "rough_electron_barrier_at_the_opposite_face_eV": 1.66, "k_mesh": [4, 4, 1], "largest_force_eV_per_angstrom": 0.057, "relaxation_settled": true, "thickest_mixed_layer_angstrom": 1.7, "contact_atoms": 45, "contact_atoms_over_3.6_angstrom_from_the_semiconductors": 26, "structure_from_the_learned_potential": {"lattice_angstrom": [[-1.538, 7.991, 0.0], [-6.152, -5.327, 0.0], [0.744, 3.326, 36.621]], "species": ["Co", "Co", "Co", "Sc", "Sc", "Sc", "Co", "Co", "Co", "Si", "Sc", "Sc", "Sc", "Si", "Si", "Si", "Sc", "C", "C", "C", "C", "C", "C", "C", "Si", "Si", "Si", "Si", "Si", "Si", "Si", "C", "C", "C", "C", "C", "C", "C", "Si", "Si", "Si", "Si", "Si", "Si", "Si", "C", "C", "C", "C", "C", "C", "C", "Si", "Si", "Si", "Si", "Si", "Si", "Si", "C", "C", "C", "C", "C", "C", "C", "Si", "Si", "Si", "Si", "Si", "Si", "Si", "C", "C", "C", "C", "C", "C", "C", "Si", "Si", "Si", "Si", "Si", "Si", "Si", "C", "C", "C", "C", "C", "C", "C", "Si", "Si", "Si", "Si", "Si", "Si", "Si", "C", "C", "C", "C", "C", "C", "C", "Si", "Si", "Si", "Si", "Si", "Si", "Si", "C", "C", "C", "C", "C", "C", "C", "Si", "Si", "Si", "Si", "Si", "Si", "Si", "C", "C", "C", "C", "C", "C", "C", "Si", "Si", "Si", "Si", "Si", "Si", "Si", "Co", "Co", "Co", "Sc", "Sc", "Sc", "Sc", "Sc", "Co", "Co", "Co", "Sc", "Sc", "Sc", "Co", "Co", "Co", "Sc", "Sc", "Sc", "Co", "Co", "Co", "Sc", "Sc", "Sc", "Co", "Co", "Co", "Sc", "Sc", "Sc"], "cartesian_positions_angstrom": [[-6.78, -1.62, -15.823], [-5.418, 2.804, -15.854], [-2.302, -0.577, -15.645], [-4.272, -2.344, -15.104], [-3.04, 1.983, -14.808], [-1.3, 6.465, -14.8], [-5.009, -0.182, -13.996], [-0.499, 1.133, -13.82], [-1.313, 3.863, -13.731], [-5.774, 3.321, -13.71], [-2.493, -0.513, -12.973], [-3.557, 4.272, -12.368], [-5.366, -2.298, -12.378], [-6.9, 0.072, -12.34], [-1.835, 2.208, -12.336], [-7.448, 2.461, -12.228], [-4.604, 1.262, -11.993], [-3.102, 0.026, -10.482], [-6.169, 0.015, -10.471], [-3.11, 5.32, -10.419], [-1.514, 2.623, -10.423], [-7.68, 2.655, -10.363], [-4.607, -2.68, -10.342], [-4.574, 2.694, -10.327], [-1.582, -0.899, -9.836], [-1.573, 4.436, -9.814], [-4.59, -0.91, -9.805], [-6.127, -3.561, -9.748], [-4.633, 4.45, -9.729], [-3.049, 1.766, -9.728], [-6.144, 1.808, -9.724], [-1.549, -0.885, -7.911], [-1.537, 4.429, -7.911], [-4.623, -0.874, -7.897], [-6.155, -3.56, -7.862], [-6.15, 1.768, -7.856], [-3.067, 1.767, -7.85], [-4.612, 4.442, -7.839], [-1.552, 6.208, -7.264], [-6.151, -1.776, -7.257], [-3.079, -1.768, -7.25], [-3.072, 3.55, -7.239], [-1.535, 0.875, -7.236], [-4.61, 0.884, -7.235], [-6.15, 3.553, -7.227], [-1.534, 0.882, -5.344], [-3.07, 3.55, -5.347], [-6.151, -1.775, -5.357], [-1.542, 6.211, -5.362], [-3.077, -1.77, -5.353], [-4.613, 0.888, -5.346], [-6.151, 3.55, -5.34], [-6.152, -3.551, -4.725], [-1.536, 4.439, -4.727], [-4.614, -0.888, -4.725], [-6.155, 1.772, -4.726], [-1.538, -0.891, -4.724], [-3.073, 1.774, -4.724], [-4.611, 4.441, -4.726], [-6.152, -3.552, -2.836], [-1.538, 4.44, -2.836], [-4.614, -0.888, -2.836], [-6.152, 1.776, -2.836], [-1.538, -0.888, -2.836], [-3.076, 1.776, -2.836], [-4.614, 4.44, -2.836], [-4.614, -2.664, -2.205], [-6.152, 0.0, -2.205], [-3.076, 0.0, -2.205], [-4.614, 2.664, -2.205], [0.0, 0.0, -2.205], [-1.538, 2.664, -2.205], [-3.076, 5.327, -2.205], [-4.614, -2.664, -0.312], [-6.152, 0.0, -0.312], [-3.076, 0.0, -0.312], [-4.614, 2.664, -0.312], [0.0, 0.0, -0.312], [-1.538, 2.664, -0.312], [-3.076, 5.327, -0.312], [-6.152, -3.552, 0.312], [-1.538, 4.44, 0.312], [-4.614, -0.888, 0.312], [-6.152, 1.776, 0.312], [-1.538, -0.888, 0.312], [-3.076, 1.776, 0.312], [-4.614, 4.44, 0.312], [-6.152, -3.552, 2.199], [-1.538, 4.44, 2.199], [-4.614, -0.888, 2.199], [-6.152, 1.776, 2.199], [-1.538, -0.888, 2.199], [-3.076, 1.776, 2.199], [-4.614, 4.44, 2.199], [-1.538, 0.888, 2.83], [-3.076, 3.552, 2.83], [-6.152, -1.776, 2.83], [-1.538, 6.215, 2.83], [-3.076, -1.776, 2.83], [-4.614, 0.888, 2.83], [-6.152, 3.552, 2.83], [-1.538, 0.89, 4.73], [-3.075, 3.554, 4.73], [-6.151, -1.774, 4.73], [-1.537, 6.221, 4.731], [-3.075, -1.774, 4.735], [-4.617, 0.887, 4.731], [-6.147, 3.551, 4.731], [-6.148, -3.553, 5.342], [-1.537, 4.446, 5.342], [-4.616, -0.888, 5.351], [-6.151, 1.778, 5.353], [-1.537, -0.883, 5.35], [-3.08, 1.776, 5.342], [-4.611, 4.44, 5.351], [-6.145, -3.555, 7.236], [-3.082, 1.775, 7.236], [-1.535, 4.449, 7.237], [-1.537, -0.878, 7.254], [-4.606, 4.439, 7.254], [-4.619, -0.89, 7.254], [-6.15, 1.778, 7.261], [-1.537, 2.666, 7.823], [-3.084, 0.003, 7.864], [-4.611, -2.67, 7.865], [-3.069, 5.336, 7.865], [-4.612, 2.661, 7.881], [-7.685, 2.669, 7.882], [-6.155, 0.004, 7.882], [-1.54, 2.665, 9.7], [-4.623, 2.652, 9.778], [-6.162, 0.017, 9.781], [-7.676, 2.667, 9.781], [-3.102, 0.004, 9.781], [-4.606, -2.684, 9.783], [-3.062, 5.35, 9.784], [-3.045, 1.795, 10.364], [-6.186, -3.532, 10.365], [-1.536, 4.403, 10.364], [-4.638, -0.913, 10.367], [-1.551, -0.848, 10.368], [-4.578, 4.433, 10.364], [-6.153, 1.779, 10.499], [-4.302, 2.805, 11.91], [-6.177, -0.355, 11.92], [-0.295, 0.207, 11.923], [-2.932, 5.46, 12.531], [-3.26, 0.058, 12.554], [-4.576, -2.853, 12.533], [-1.526, 2.676, 12.903], [-6.155, 1.782, 13.4], [-3.554, 1.535, 14.188], [-5.642, -3.811, 14.24], [-1.585, 5.053, 14.24], [-4.14, 3.733, 14.888], [-5.528, -0.968, 14.889], [-1.139, -0.102, 14.905], [-1.549, 2.663, 15.633], [-3.083, -1.769, 15.281], [-6.178, 1.778, 15.852], [-5.178, -3.599, 16.678], [-2.008, 5.298, 16.679], [-3.622, 0.941, 16.604], [-4.114, 3.549, 17.444], [-5.646, -0.901, 17.481], [-1.039, -0.004, 17.522], [-1.552, 2.63, 18.334], [-3.086, -1.743, 18.182], [-6.157, 1.746, 18.333], [-5.16, -3.545, 19.238], [-2.116, 5.348, 19.218], [-3.549, 0.838, 19.107], [-4.147, 3.595, 19.942], [-5.687, -0.904, 20.035], [-0.959, -0.048, 20.076]]}, "structure_relaxed_in_r2scan": {"lattice_angstrom": [[-1.538, 7.991, 0.0], [-6.152, -5.327, 0.0], [0.955, 3.288, 36.632]], "species": ["Co", "Co", "Co", "Sc", "Sc", "Sc", "Co", "Co", "Co", "Si", "Sc", "Sc", "Sc", "Si", "Si", "Si", "Sc", "C", "C", "C", "C", "C", "C", "C", "Si", "Si", "Si", "Si", "Si", "Si", "Si", "C", "C", "C", "C", "C", "C", "C", "Si", "Si", "Si", "Si", "Si", "Si", "Si", "C", "C", "C", "C", "C", "C", "C", "Si", "Si", "Si", "Si", "Si", "Si", "Si", "C", "C", "C", "C", "C", "C", "C", "Si", "Si", "Si", "Si", "Si", "Si", "Si", "C", "C", "C", "C", "C", "C", "C", "Si", "Si", "Si", "Si", "Si", "Si", "Si", "C", "C", "C", "C", "C", "C", "C", "Si", "Si", "Si", "Si", "Si", "Si", "Si", "C", "C", "C", "C", "C", "C", "C", "Si", "Si", "Si", "Si", "Si", "Si", "Si", "C", "C", "C", "C", "C", "C", "C", "Si", "Si", "Si", "Si", "Si", "Si", "Si", "C", "C", "C", "C", "C", "C", "C", "Si", "Si", "Si", "Si", "Si", "Si", "Si", "Co", "Co", "Co", "Sc", "Sc", "Sc", "Sc", "Sc", "Co", "Co", "Co", "Sc", "Sc", "Sc", "Co", "Co", "Co", "Sc", "Sc", "Sc", "Co", "Co", "Co", "Sc", "Sc", "Sc", "Co", "Co", "Co", "Sc", "Sc", "Sc"], "cartesian_positions_angstrom": [[-6.962, -1.53, -15.896], [-5.683, 2.838, -15.827], [-2.469, -0.551, -15.652], [-4.463, -2.33, -15.105], [-3.125, 2.008, -14.783], [-1.406, 6.458, -14.809], [-4.977, -0.122, -14.011], [-0.396, 1.155, -13.861], [-1.315, 3.848, -13.751], [-5.719, 3.36, -13.671], [-2.518, -0.523, -13.026], [-3.51, 4.242, -12.327], [-5.344, -2.255, -12.346], [-6.86, 0.071, -12.385], [-1.79, 2.176, -12.357], [-7.431, 2.475, -12.236], [-4.575, 1.257, -11.969], [-3.088, 0.02, -10.479], [-6.157, 0.013, -10.489], [-3.094, 5.322, -10.401], [-1.506, 2.618, -10.433], [-7.662, 2.653, -10.372], [-4.595, -2.676, -10.327], [-4.556, 2.697, -10.322], [-1.567, -0.9, -9.833], [-1.557, 4.438, -9.818], [-4.574, -0.908, -9.799], [-6.115, -3.562, -9.75], [-4.619, 4.454, -9.722], [-3.033, 1.765, -9.727], [-6.13, 1.811, -9.728], [-1.539, -0.886, -7.905], [-1.526, 4.427, -7.908], [-4.615, -0.873, -7.889], [-6.148, -3.563, -7.861], [-6.141, 1.767, -7.858], [-3.056, 1.766, -7.847], [-4.605, 4.441, -7.836], [-1.545, 6.207, -7.266], [-6.144, -1.778, -7.257], [-3.072, -1.769, -7.249], [-3.065, 3.55, -7.242], [-1.527, 0.874, -7.235], [-4.602, 0.884, -7.235], [-6.143, 3.553, -7.23], [-1.532, 0.882, -5.341], [-3.067, 3.551, -5.346], [-6.148, -1.776, -5.354], [-1.54, 6.21, -5.36], [-3.075, -1.771, -5.349], [-4.611, 0.888, -5.342], [-6.149, 3.548, -5.34], [-6.149, -3.553, -4.726], [-1.533, 4.438, -4.728], [-4.612, -0.888, -4.726], [-6.152, 1.772, -4.727], [-1.536, -0.891, -4.726], [-3.07, 1.774, -4.725], [-4.609, 4.44, -4.729], [-6.152, -3.552, -2.836], [-1.538, 4.44, -2.836], [-4.614, -0.888, -2.836], [-6.152, 1.776, -2.836], [-1.538, -0.888, -2.836], [-3.076, 1.776, -2.836], [-4.614, 4.44, -2.836], [-4.614, -2.664, -2.205], [-6.152, 0.0, -2.205], [-3.076, 0.0, -2.205], [-4.614, 2.664, -2.205], [0.0, 0.0, -2.205], [-1.538, 2.664, -2.205], [-3.076, 5.327, -2.205], [-4.614, -2.664, -0.312], [-6.152, 0.0, -0.312], [-3.076, 0.0, -0.312], [-4.614, 2.664, -0.312], [0.0, 0.0, -0.312], [-1.538, 2.664, -0.312], [-3.076, 5.327, -0.312], [-6.152, -3.552, 0.312], [-1.538, 4.44, 0.312], [-4.614, -0.888, 0.312], [-6.152, 1.776, 0.312], [-1.538, -0.888, 0.312], [-3.076, 1.776, 0.312], [-4.614, 4.44, 0.312], [-6.152, -3.552, 2.199], [-1.538, 4.44, 2.199], [-4.614, -0.888, 2.199], [-6.152, 1.776, 2.199], [-1.538, -0.888, 2.199], [-3.076, 1.776, 2.199], [-4.614, 4.44, 2.199], [-1.538, 0.888, 2.83], [-3.076, 3.552, 2.83], [-6.152, -1.776, 2.83], [-1.538, 6.215, 2.83], [-3.076, -1.776, 2.83], [-4.614, 0.888, 2.83], [-6.152, 3.552, 2.83], [-1.54, 0.889, 4.726], [-3.075, 3.552, 4.726], [-6.152, -1.777, 4.726], [-1.538, 6.221, 4.729], [-3.076, -1.775, 4.732], [-4.62, 0.886, 4.728], [-6.148, 3.549, 4.729], [-6.148, -3.556, 5.34], [-1.537, 4.446, 5.34], [-4.617, -0.89, 5.35], [-6.152, 1.776, 5.358], [-1.539, -0.884, 5.351], [-3.083, 1.774, 5.34], [-4.611, 4.439, 5.35], [-6.146, -3.558, 7.228], [-3.087, 1.774, 7.228], [-1.536, 4.45, 7.228], [-1.541, -0.88, 7.249], [-4.607, 4.438, 7.248], [-4.621, -0.892, 7.248], [-6.153, 1.777, 7.264], [-1.539, 2.664, 7.811], [-3.088, 0.003, 7.867], [-4.612, -2.673, 7.866], [-3.07, 5.336, 7.867], [-4.613, 2.664, 7.887], [-7.691, 2.667, 7.888], [-6.153, -0.0, 7.887], [-1.539, 2.664, 9.673], [-4.615, 2.655, 9.781], [-6.16, 0.005, 9.782], [-7.681, 2.671, 9.785], [-3.101, 0.004, 9.772], [-4.606, -2.684, 9.771], [-3.063, 5.347, 9.774], [-3.033, 1.798, 10.359], [-6.192, -3.518, 10.361], [-1.541, 4.391, 10.357], [-4.629, -0.922, 10.388], [-1.562, -0.857, 10.381], [-4.581, 4.445, 10.381], [-6.152, 1.775, 10.521], [-4.308, 2.786, 11.908], [-6.213, -0.338, 11.916], [-0.277, 0.227, 11.917], [-2.902, 5.471, 12.522], [-3.282, 0.084, 12.537], [-4.582, -2.895, 12.543], [-1.543, 2.671, 12.963], [-6.174, 1.784, 13.372], [-3.637, 1.405, 14.244], [-5.57, -3.816, 14.277], [-1.656, 5.136, 14.291], [-4.134, 3.7, 14.884], [-5.55, -0.939, 14.884], [-1.142, -0.09, 14.916], [-1.558, 2.668, 15.66], [-3.107, -1.774, 15.579], [-6.168, 1.784, 15.813], [-5.184, -3.569, 16.69], [-2.026, 5.284, 16.704], [-3.604, 0.943, 16.646], [-4.12, 3.56, 17.447], [-5.641, -0.899, 17.469], [-1.041, -0.003, 17.531], [-1.546, 2.62, 18.37], [-3.077, -1.745, 18.248], [-6.167, 1.765, 18.304], [-5.122, -3.57, 19.248], [-2.078, 5.356, 19.245], [-3.576, 0.842, 19.119], [-4.107, 3.594, 19.97], [-5.681, -0.903, 20.034], [-0.927, -0.049, 20.109]]}}], "notes_on_the_results": {"notes": ["in all of its cells the two crystals have mixed, so the interface isn't abrupt: the barrier there is that of the mixed layer found, and not of the contact's own crystal and face, and the interface energy includes the heat of that reaction, as far as this thin cell and short search let it go", "the search could add or remove atoms at the chemical potentials given, as if from a reservoir, and the interface energy includes what that gained; had the two crystals been their only source, with pure elements left over, the same cells would give 1.85 J/m², or less if those elements reacted in turn"]}, "run_times": ["structure search with the learned potential PET-MAD, 2 runs (175 to 206 atoms): 846 to 1,070 s each on 16 vCPUs (AMD EPYC).", "r²SCAN relaxation in our DFT code, 2 runs (175 to 206 atoms): 210 to 238 s each on 16 vCPUs (AMD EPYC, Intel Xeon).", "r²SCAN single point in our DFT code (206 atoms): 2,100 s on 16 vCPUs (Intel Xeon).", "r²SCAN single point in our DFT code (175 atoms): 224 s on 16 vCPUs (Intel Xeon)."]}